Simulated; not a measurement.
{"formula": "CaMgZnF6", "space_group": "P-31c", "property": "elastic stiffness", "method": {"name": "r²SCAN, from the stresses under strains of about 1% with the atoms relaxed, at 0 K", "program": "dft", "known_error": "In our tests of r²SCAN on semiconductors and insulators without moments, the bulk modulus was typically 6% from the measured one (167 crystals), and the shear modulus 4%, mostly too high (57)."}, "notes": ["The constants are the independent ones, in Voigt's notation, with x along a and y in the plane of a and b.", "The first three moduli are a polycrystal's, as Hill's means of Reuss's and Voigt's bounds, and they give the sound speeds and the Debye temperature. The hydrostatic bulk modulus is a single crystal's, in the limit of zero pressure. The minimum conductivity is Cahill's estimate of what vibrations alone would carry in the same solid fully disordered, at high temperature, and isn't the crystal's.", "An elastically stable crystal can still have unstable vibrations.", "The remaining notes are on the crystal's structure and ground state.", "The gap of a halide in r²SCAN is typically 25 to 35% too narrow, by our tests."], "structure": {"cell": {"a": 5.21, "c": 9.728}, "sites": [["Ca", "2b", 0, 0, 0], ["Mg", "2c", "1/3", "2/3", 0.25], ["Zn", "2d", "2/3", "1/3", 0.25], ["F", "12i", 0.0066, 0.3568, 0.1385]], "relaxed_in": "r²SCAN", "starting_structure": "a calculated one from the Alexandria database"}, "values": {"bulk_modulus_GPa": 83.0, "shear_modulus_GPa": 35.6, "young_modulus_GPa": 93.4, "poisson_ratio": 0.31, "elastically_stable": true, "elastic_constants_GPa": {"C11": 139, "C12": 68.4, "C13": 63.8, "C33": 94.2, "C44": 48.4, "C15": 12.1}, "density_g_per_cm3": 3.54, "hydrostatic_bulk_modulus_GPa": 81.1, "bulk_modulus_bounds_GPa": [81.1, 85.0], "shear_modulus_bounds_GPa": [33.0, 38.2], "universal_anisotropy_index": 0.84, "bulk_over_shear_modulus": 2.33, "young_moduli_along_x_y_z_GPa": [84.4, 84.4, 55.0], "linear_compressibilities_along_x_y_z_per_TPa": [2.66, 2.66, 7.01], "longitudinal_sound_speed_km_per_s": 6.07, "transverse_sound_speed_km_per_s": 3.17, "mean_sound_speed_km_per_s": 3.55, "debye_temperature_K": 453, "minimum_lattice_thermal_conductivity_W_per_m_K": 1.3}, "ground_state": {"method": "r²SCAN", "program": "dft", "energy_above_hull_meV_per_atom": 21, "magnetic_order": "none"}, "run_times": {"this_property": ["r²SCAN relaxation in a fixed cell for the elastic constants, 4 runs (18 atoms, 108 k-points): from 13 s to 20 s (both of those: 3 steps) on 16 vCPUs (AMD EPYC), summing to 61 s."]}}